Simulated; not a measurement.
{"step": "CH3N(CH)CH3* → CH3N(CH)CH2* + H*", "face": "RuAl(110)", "about": "Part of a network of reactions for the thermal atomic layer deposition of RuAl on itself. The slab was cut from the crystal at rev-vdW-DF2's lattice (a = 2.993 Å), and is 6.3 Å thick, with its lowest 50% of atoms held and Al and Ru outermost. In rev-vdW-DF2 its surface energy is 42% above that of the lowest face that was tried, (100), at chemical potentials midway between those of the film's equilibria with its two neighbouring solids. In rev-vdW-DF2's tests of this slab with Cl, CO and an adatom, a finer k-mesh than the energies' moved an energy of adsorption by up to 0.007 eV (0.4%), a wider cell (where the site was the same) by 0.01 eV (0.6%), and more held layers by 0.05 eV (2.7%), where the percentages are of those energies' mean size. The clean slab has no moment in rev-vdW-DF2, but r²SCAN+rVV10 has a magnetic state that is 1 meV an atom lower, which isn't used.", "method": "Plane-wave PAW DFT in our DFT code. rev-vdW-DF2 made the structures and vibrations, from starts that learned potentials proposed, and r²SCAN+rVV10, optB88-vdW and RPBE are single points on those structures. optB88-vdW is close kin to rev-vdW-DF2, so their agreement shows little, and RPBE has no dispersion, so it binds large fragments too weakly. A star marks what is adsorbed. Each fragment is alone in its cell on a clean face, where a film that grows is crowded and rough. Energies are electronic, with no zero-point energy unless they say so. The slab is Al32Ru32, with its lowest 32 atoms held, in a cell of 1.01 nm² by 25 Å, with a dipole correction. Its k-mesh is 2×2 shifted for structures and 3×3 for energies, which are extrapolated from a Gaussian smearing of 0.2 eV. Each energy had a search for lower electronic states. rev-vdW-DF2's also tested for a magnet, and the other methods have spin only where it found one. Wavenumbers are with the slab held still, so by the reduced mass the stretch of a bond to one of its atoms is too low, by up to about half where that atom is much the lighter. Reactants and products are each at their lowest found, and apart, from runs that aren't among those timed here. Atoms count as bonded within 1.22 times the sum of their covalent radii plus 0.1 Å, and hollows of different stacking aren't told apart.", "search": "The learned potential PET-MAD began 18 scans and 40 guesses with the bonds half made, and refined the lowest, which it also tried at 24 other places. Another learned potential climbed from 32 copies of the lowest tops. DFT tried 3 of the lowest paths, and a lower one may exist. Moves between sites and conformers are taken to be faster than the step. One calculator jumped between all these structures, which is the likely cause of any warning on its trajectory's energy.", "known_errors": ["Against 15 barriers of small molecules on Ru, Rh, Ir and NiAl, derived from measurements (three are those of functionals that match molecular beams, one of them RPBE), the mean absolute error was 0.41 eV (46% of the mean size) in rev-vdW-DF2, 0.50 (55%) in r²SCAN+rVV10, 0.35 (39%) in optB88-vdW and 0.16 (18%) in RPBE. On average rev-vdW-DF2 put the 7 from the gas 0.56 eV (77%) too low, the 5 splittings on the surface 0.29 eV (31%) too low and the 3 recombinations 0.28 eV (22%) too high. In rev-vdW-DF2, 29 differences between them of over 0.2 eV (0.87 on average) were 58% off, and 86% had the right sign. So rev-vdW-DF2 missed our pass mark (0.2 eV and 25%, with differences under 50% off and 85% right in sign). RPBE met it. Trends between faces are barely tested. No measured case had a halogen, a precursor or a large ligand, or was on Mo or a silicide.", "A random 162 steps were searched again on PET-MAD alone, about three times as hard and from another seed. In rev-vdW-DF2 its top was over 0.1 eV lower (about 14% of a typical barrier) in 24, and that much higher in 11. Only 10 of the lower ones were converged saddles that lead to the products, and those were at most 0.5 eV lower.", "As a test of the program alone, VASP made r²SCAN+rVV10 single points on the same structures for 1099 steps of smaller fragments without spin. Its barriers differed from our DFT code's by a mean 0.004 eV (0.6% of their mean size), and by at most 0.03."], "outcome": "The top is a saddle that was converged on DFT's forces, with a negative curvature along its mode. DFT relaxations from its two sides gave the structures before and after it. Those could stop at 0.05 eV/Å, so either may be a shelf and no true minimum.", "top_above_the_reactants_eV": {"rev-vdW-DF2": 0.66, "r²SCAN+rVV10": 0.69, "optB88-vdW": 0.74, "RPBE": 0.54, "range": "0.20 eV, 30% of their mean size (0.08 eV without RPBE)"}, "reaction_energy_eV": {"rev-vdW-DF2": -0.09, "r²SCAN+rVV10": -0.11, "optB88-vdW": -0.04, "RPBE": -0.2, "range": "0.16 eV, 145% of their mean size (0.07 eV without RPBE)", "signs": "agree"}, "rates": {"about": "By transition-state theory, at kT/h over the highest in free energy of the top and the two sides, with no tunnelling, diffusion or count of equivalent paths. Where two fragments meet, a constant is per site, and is to be multiplied by both coverages. The adsorbate's atoms vibrate harmonically on a rigid slab, with imaginary modes and those under 50 cm⁻¹ raised to that, which understates the entropy of what is loosely bound.", "°C": [200, 300, 400], "forward": {"rev-vdW-DF2_zero_point_change_to_the_top_eV": -0.12, "rev-vdW-DF2_prefactor_over_the_top_at_300_°C_per_s": "2.4e+13", "log10_rate_constant_per_s": {"rev-vdW-DF2": [7.6, 8.7, 9.4], "r²SCAN+rVV10": [7.2, 8.4, 9.2], "optB88-vdW": [6.8, 8.0, 8.9], "RPBE": [8.9, 9.8, 10.4], "range": [2.1, 1.8, 1.5], "range_without_RPBE": [0.8, 0.7, 0.5]}}, "backward": {"rev-vdW-DF2_zero_point_change_to_the_top_eV": 0.0, "rev-vdW-DF2_prefactor_over_the_top_at_300_°C_per_s": "6.4e+12", "log10_rate_constant_per_s": {"rev-vdW-DF2": [4.7, 6.2, 7.2], "r²SCAN+rVV10": [4.2, 5.7, 6.8], "optB88-vdW": [4.5, 6.0, 7.0], "RPBE": [4.9, 6.4, 7.3], "range": [0.7, 0.7, 0.5], "range_without_RPBE": [0.5, 0.5, 0.4]}}}, "in_rev-vdW-DF2": {"apart": {"CH3N(CH)CH3*": "C to 1 Al and 2 Ru; N to 1 Al", "CH3N(CH)CH2*": "C to 1 Ru (×2)", "H*": "H to 2 Ru"}, "along_the_path": {"before": {"eV_against_the_top_on_the_structures_mesh": -0.37, "parting_C4–H7_Å": 1.12, "bonded": "C to 1 Ru"}, "top": {"eV_against_the_top_on_the_structures_mesh": 0.0, "parting_C4–H7_Å": 1.5, "bonded": "C to 1 Ru (×2); H to 1 Ru"}, "after": {"eV_against_the_top_on_the_structures_mesh": -0.77, "parting_C4–H7_Å": 2.39, "bonded": "C to 1 Ru (×2); H to 1 Al and 2 Ru"}}, "at_the_top": {"bonds_to_the_slab_Å": {"C1–Ru(s)": [1.99], "C4–Ru(s)": [2.28], "H7–Ru(s)": [1.66]}, "own_bonds_Å": {"C1–N3": 1.34, "N3–C4": 1.45, "N3–C8": 1.47}, "bader_charge_e": -0.24, "bader_charges_e": {"C1": 0.28, "N3": -1.12, "C4": 0.18, "C8": 0.33}, "work_function_eV": {"clean": 4.91, "with_it": 3.76}, "d_band_centre_of_the_bonded_atoms_when_clean_eV": -0.83, "largest_move_of_a_slab_atom_Å": 0.15, "wavenumbers_cm-1": "833i 44 116 133 145 191 260 304 332 406 526 657 725 821 879 1009 1083 1102 1131 1221 1326 1365 1394 1430 1442 1477 1872 2933 2938 2961 2982 2992 3051", "structure_Å": "C1 0.00 0.00 2.01; H2 0.80 0.49 2.59; N3 -0.65 -0.86 2.80; C4 -1.82 -1.60 2.37; H5 -2.03 -2.37 3.13; H6 -2.70 -0.94 2.35; H7 -1.62 -2.77 1.46; C8 -0.23 -1.10 4.19; H9 -1.05 -0.85 4.88; H10 0.64 -0.48 4.41; H11 0.04 -2.16 4.32; Ru(s) -0.22 0.56 0.11; Ru(s) -1.96 -1.86 0.11"}}, "run_times": ["a search for a fragment's poses with the learned potential PET-MAD (75 atoms): 549 s on 16 vCPUs (Intel Xeon).", "a search for a step's saddles with the learned potential PET-MAD (75 atoms): 521 s on 16 vCPUs (Intel Xeon).", "rev-vdW-DF2 search for a saddle and its ends in our DFT code, with the learned potential PET-MAD choosing the steps, 2 runs (75 atoms): 423 to 682 s each on 16 vCPUs (AMD EPYC, Intel Xeon).", "rev-vdW-DF2 relaxation of a slab in our DFT code (64 atoms): 22 s on 16 vCPUs (AMD EPYC).", "rev-vdW-DF2 single point on a slab in our DFT code, with a search for lower electronic states, 3 runs (64 to 75 atoms): 15 to 615 s each on 16 vCPUs (AMD EPYC, Intel Xeon).", "r²SCAN+rVV10 single point on a slab in our DFT code, with a search for lower electronic states, 2 runs (64 to 75 atoms): 136 to 202 s each on 16 vCPUs (Intel Xeon).", "optB88-vdW single point on a slab in our DFT code, with a search for lower electronic states, 2 runs (64 to 75 atoms): 29 to 38 s each on 16 vCPUs (AMD EPYC).", "RPBE single point on a slab in our DFT code, with a search for lower electronic states, 2 runs (64 to 75 atoms): 24 s each on 16 vCPUs (AMD EPYC).", "searches for saddles and their ends with a learned potential, and not DFT (75 atoms): 20 s on one shared H100.", "rev-vdW-DF2 force constants of an adsorbate by finite differences in our DFT code, 2 runs (75 atoms): 256 to 471 s each on 16 vCPUs (AMD EPYC, Intel Xeon)."]}